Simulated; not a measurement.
{"material": "perovskite SrTiO₃ with 4 Hf for Ti in 8 formula units, with its cations in a quasi-random order, stress-free", "wanted": "its permittivity, soft modes and gap, as a capacitor's dielectric", "series": ["perovskite SrTiO₃ with 4 M for Ti in 8 formula units, with its cations in a quasi-random order, stress-free: M changes", "perovskite SrTiO₃ with n times 1 Hf for Ti, with its cations in a quasi-random order, stress-free: the share changes", "perovskite ATiO₃ with 4 Hf for Ti in 8 formula units, with its cations in a quasi-random order, stress-free: A changes", "perovskite SrMO₃ with 4 Hf for M in 8 formula units, with its cations in a quasi-random order, stress-free: M changes"], "method": "Plane-wave PAW DFT in VASP 6.6.1 (a patched build, r10), at 0 K and without spin, in a neutral periodic cell, Sr₈Ti₄Hf₄O₂₄. It has a cutoff of 600 eV, mostly the GW potentials, a correction for Pulay stress, and 8 k-points, moved a quarter of a step off Γ. Its cations' order is the one in that cell whose pair correlations are nearest to a random alloy's. The learned potential PET-MAD searched for distortions from 34 shaken starts, and PBEsol relaxed its lowest 3 minima and went on from the lowest. As the cell repeats, its added Hf atoms form an endless network of sites under 4 Å apart. Each functional relaxed the atoms and the lattice itself, and went on downhill wherever a vibration at Γ was unstable, alone or with a strain, whose stiffness was taken from the learned potential. So only distortions with this cell's period were tried. Force constants are by central differences: along all 117 directions in PBEsol, and along the soft and polar ones (24 in r²SCAN+rVV10 and 21 in the LDA) in the others, with PBEsol's between the rest. Optical permittivities and Born charges are by perturbation theory, which VASP doesn't have for meta-GGAs. So each permittivity that is labelled r²SCAN+rVV10 has that functional's structure and forces, but PBEsol's optical part and Born charges on that structure. For fields of 1 MV/cm, the atoms are relaxed at fixed strain under the field's forces on their zero-field Born charges, with the symmetry that the field leaves. Gaps are on a finer mesh through Γ. A hybrid's is for the r²SCAN+rVV10 structure, as PBEsol's gap there plus the hybrid's change from it on a coarse mesh. The dielectric-dependent hybrid is PBE0 with its share of exact exchange set to 1 over PBEsol's mean optical permittivity there.", "definitions": "Permittivities are relative and at fixed strain, for one domain with classical ions at 0 K, and have no part from moving walls, hopping defects or carriers. a, b and c are the conventional axes of the ideal perovskite structure, as this cell deforms them. Where it shears them, values along a, b and c are along the three perpendicular directions that lie nearest to them. A mean is a third of the trace. A numerical range is for every force constant being 0.1 eV/Å² stiffer or softer, and a permittivity is given as over a value where a direction that carries a dipole is too flat to resolve. The permittivity between two fields is the change in electric displacement over the change in field, each applied to the relaxed cell. An axis's soft mode is the lowest transverse vibration that gives at least a tenth of the ions' permittivity along it, or else the one that gives most. Where several give about a tenth, a slight change in the forces can change which that is. A negative frequency is an imaginary one. A polar distortion is one that allows a polarisation which the ions on their ideal sites wouldn't, and may be only a dopant's off-centring. Shifts are from the nearest ideal sites, less the anions' mean shift. Their polarisation has no part from the electrons, and includes that of the atoms that move around a dopant or vacancy, which isn't ferroelectricity. Space groups hold within 0.012 Å, and coordinations are Hoppe's effective ones. A cell's framework is the bonds of the cations on Ti's sites, up to 1.3 times each one's mean length. The cell counts as its phase while it keeps most of the ideal framework's bonds, gains few others, and keeps roughly its shape, so it may be tilted, distorted, or rebuilt around a dopant.", "known_errors": ["Against measurements, where the first method is judged by marks that were set beforehand. In these checks alone, a cell with any polar distortion counts as having a 1/ε of 0, since none of the measured crystals is ferroelectric.", "1/ε of titanates and KTaO₃ at room temperature, in r²SCAN+rVV10, PBEsol and the LDA: 5 values are off by a mean 46%, 61% and 32%, or with signs −43%, −61% and −12% (mark 20%). That misses. Scored again afterwards, with each polar cell's own permittivity: 5 values are off by a mean 36%, 42% and 32%, or with signs −33%, −41% and −12%.", "1/ε of rutile, titanates and BaZrO₃ under 50 K, in r²SCAN+rVV10, PBEsol and the LDA: 6 values are off by a mean 32%, 49% and 31%, or with signs −27%, −49% and −2.7% (mark 20%). That misses.", "1/ε between undoped oxides or their axes, in r²SCAN+rVV10, PBEsol and the LDA: 20 changes are off by 23%, 24% and 26% of their mean size (mark 50%); the sign is right in 20, 20 and 20 of 20 (mark 80%). That passes. Scored again afterwards, with each polar cell's own permittivity: 20 changes are off by 24%, 26% and 26% of their mean size; the sign is right in 20, 19 and 20 of 20.", "1/ε with doping or alloying, in rutile, perovskites and MgO, where Al in rutile has only a sign, in r²SCAN+rVV10, PBEsol and the LDA: 7 changes are off by 132%, 122% and 136% of their mean size (mark 50%); the sign is right in 8, 5 and 7 of 10 (mark 80%). That misses. Scored again afterwards, with each polar cell's own permittivity: 7 changes are off by 62%, 72% and 63% of their mean size; the sign is right in 8, 6 and 7 of 10.", "Whether a crystal, alloy or strained film is ferroelectric when cold, in r²SCAN+rVV10, PBEsol and the LDA: it's right in 17, 15 and 17 of 19 (mark 80%). That passes.", "SrTiO₃'s permittivity between ±1 MV/cm at room temperature, from a fit that is probably extrapolated, and which of two directions in rutile a field lowers more, in r²SCAN+rVV10, PBEsol and the LDA: 1 value is off by 39%, 54% and 17%, or with signs 39%, 54% and 17% (mark 30%); the sign is right in 1, 1 and 1 of 1 (mark 100%). That misses.", "Undoped oxides' soft modes at room temperature, in r²SCAN+rVV10, PBEsol and the LDA: 11 values are off by a mean 17%, 27% and 15%, or with signs −14%, −27% and −9% (mark 15%). That misses.", "Undoped oxides' lattice constants at room temperature, in r²SCAN+rVV10, PBEsol and the LDA: 12 values are off by a mean 0.2%, 0.3% and 1.2%, or with signs −0.2%, −0.3% and −1.2% (mark 0.5%). That passes.", "Undoped oxides' optical permittivity, which for the first method is PBEsol's on its structure, in r²SCAN+rVV10, PBEsol and the LDA: 7 values are off by a mean 15%, 16% and 15%, or with signs 15%, 16% and 15% (mark 10%). That misses.", "Undoped oxides' gaps, mostly optical ones, in HSE06, the dielectric-dependent hybrid, r²SCAN+rVV10, PBEsol and the LDA: 18 values are off by a mean 8%, 6%, 29%, 42% and 40%, or with signs −2.6%, 3.0%, −29%, −42% and −40% (mark 10%); 11 changes are off by 38%, 20%, 38%, 48% and 43% of their mean size (mark 50%); the sign is right in 10, 11, 10, 9 and 10 of 11 (mark 80%). That passes.", "Undoped SrTiO₃ is slightly ferroelectric here in r²SCAN+rVV10 and PBEsol, but not in the LDA, so a change that undoes this can raise its permittivity. The real crystal isn't polar even when cold, because of its ions' quantum motion, which is left out here.", "A ferroelectric cell's permittivity is that of one frozen domain. So a dopant or strain that makes it more polar can lower it here, and yet raise it at room temperature, by bringing the Curie point nearer. No such permittivity has a check against measurements.", "A finer k-mesh moved a soft mode's force constant by up to 0.1 eV/Å² in rutile, anatase and SrTiO₃, which is about 3% of a permittivity of 100, and 30% of one of 1,000. Equivalent axes can differ by as much. Four cases were repeated whole on finer meshes, which moved their gaps by under 1%.", "In the first 63 repeats in Quantum ESPRESSO, with other potentials, PBEsol's 1/ε differed by a median 3%. Soft crystals differed more: KTaO₃'s permittivity was about 330 here and 2,500 there, and BaO's 109 and 75.", "A doped cell is one arrangement, and not an average over them. So the arrangement, and the cell's shape, can decide the sign of a change, and of a trend with the share.", "The learned potential slightly favours polar forms. Of the first 135 cells that were searched again from another seed, two ended lower, by 1 and 4 meV per formula unit. "], "doubts": ["Some of these results are doubtful; see the notes after them."], "static_permittivity_along_a_b_c": {"r²SCAN+rVV10": [51.3, 51.3, 77.8], "PBEsol": [56.5, 56.5, 66.3], "LDA": [61.8, 61.8, 92.5]}, "mean_static_permittivity": {"r²SCAN+rVV10": 60.1, "PBEsol": 59.8, "LDA": 72.1}, "principal_static_permittivities": {"r²SCAN+rVV10": [41.7, 59.0, 79.6], "PBEsol": [45.7, 55.8, 77.8], "LDA": [43.6, 65.9, 107]}, "optical_permittivity_along_a_b_c": {"PBEsol on the r²SCAN+rVV10 structure": [5.11, 5.11, 5.14], "PBEsol": [5.07, 5.07, 5.11], "LDA": [5.16, 5.16, 5.19]}, "along c (the most polarisable axis in PBEsol)": {"static_permittivity's_numerical_range": {"r²SCAN+rVV10": [72.2, "no upper bound"], "PBEsol": [63.0, 70.5], "LDA": [82.5, 102]}, "permittivity_between_fields_of_±1_MV_per_cm": {"r²SCAN+rVV10": 113, "PBEsol": 138, "LDA": 115}, "polarisation_gained_in_each_field_uC_per_cm2": {"r²SCAN+rVV10": [5.18, 14.71], "PBEsol": [5.03, 19.31], "LDA": [5.66, 14.51]}, "energy_stored_in_each_field_J_per_cm3": {"r²SCAN+rVV10": [2.41, 2.6], "PBEsol": [2.39, 5.7], "LDA": [2.6, 3.45]}}, "soft_mode_along_a_b_c_per_cm": {"r²SCAN+rVV10": [77, 77, 167], "PBEsol": [71, 71, 74], "LDA": [20, 20, 106]}, "its_share_of_the_ions'_permittivity": {"r²SCAN+rVV10": [0.13, 0.13, 0.13], "PBEsol": [0.23, 0.23, 0.12], "LDA": [0.1, 0.1, 0.16]}, "the_cell's_lowest_and_highest_optical_vibration_per_cm": {"PBEsol": [35, 837]}, "gap_eV": {"r²SCAN+rVV10": 2.98, "PBEsol": 2.62, "LDA": 2.53, "HSE06": 4.13, "dielectric-dependent hybrid": 4.37}, "dielectric-dependent_hybrid's_share_of_exact_exchange": 0.195, "space_group": {"r²SCAN+rVV10": "Cc, with a polar distortion", "PBEsol": "Cc, with a polar distortion", "LDA": "Cc, with a polar distortion"}, "a_b_c_A": {"r²SCAN+rVV10": [4.005, 4.005, 3.969], "PBEsol": [3.997, 3.997, 3.973], "LDA": [3.963, 3.963, 3.928]}, "angles_deg": {"r²SCAN+rVV10": [90.1, 89.9, 89.8], "PBEsol": [90.1, 89.9, 89.9], "LDA": [90.1, 89.9, 89.8]}, "volume_per_formula_unit_A3": {"r²SCAN+rVV10": 63.65, "PBEsol": 63.48, "LDA": 61.68}, "mean_polar_shift_of_Ti_along_a_b_c_A": {"r²SCAN+rVV10": [-0.067, 0.067, 0.035], "PBEsol": [-0.077, 0.077, 0.053], "LDA": [-0.066, 0.066, 0.034]}, "polarisation_of_the_ions'_shifts_by_formal_charges_uC_per_cm2": {"r²SCAN+rVV10": 9.0, "PBEsol": 11.9, "LDA": 9.8}, "mean_angle_at_the_anions_that_join_octahedra_deg": {"r²SCAN+rVV10": 164.4, "PBEsol": 162.7, "LDA": 162.7}, "what_explains_them_in_r²SCAN+rVV10": {"by_element": {"Sr": {"mean_bond_A": 2.727, "shortest_bond_A": 2.471, "coordination": 9.9, "largest_shift_A": 0.14, "mean_PBEsol_born_charge_along_a_b_c_e": [2.56, 2.56, 2.48]}, "Ti": {"mean_bond_A": 1.954, "shortest_bond_A": 1.855, "coordination": 5.6, "largest_shift_A": 0.12, "mean_PBEsol_born_charge_along_a_b_c_e": [6.1, 6.1, 6.38]}, "Hf": {"mean_bond_A": 2.06, "shortest_bond_A": 2.03, "coordination": 6.0, "largest_shift_A": 0.03, "mean_PBEsol_born_charge_along_a_b_c_e": [6.09, 6.09, 6.1]}, "O": {"largest_shift_A": 0.5, "mean_PBEsol_born_charge_along_a_b_c_e": [-2.89, -2.89, -2.9]}}, "framework's_bonds": {"ideal": 48, "lost": 0, "new": 0}, "valence_edge": {"over_the_mean_potential_at_the_oxygen_cores_eV": 121.85, "elements'_shares": {"O": 0.97}}, "conduction_edge": {"over_the_mean_potential_at_the_oxygen_cores_eV": 124.83, "elements'_shares": {"Ti": 0.84, "Hf": 0.07, "O": 0.06}}}, "changes": {"from": "perovskite SrTiO₃, stress-free", "1000 over the mean static permittivity": {"r²SCAN+rVV10": 15.1, "PBEsol": 13.6, "LDA": 12.4, "methods_agree_on_the_sign": "yes"}, "the permittivity between fields of ±1 MV/cm along the most polarisable axis": {"r²SCAN+rVV10": -126.0, "PBEsol": -129.0, "LDA": -80.0, "methods_agree_on_the_sign": "yes"}, "the gap, in eV": {"r²SCAN+rVV10": 0.6, "PBEsol": 0.5, "LDA": 0.55, "HSE06": 0.64, "dielectric-dependent hybrid": 0.95, "methods_agree_on_the_sign": "yes"}}, "r²SCAN+rVV10_structure": {"cell_A": [[8.01, 0.012, 0.004], [0.012, 8.01, -0.004], [0.004, -0.004, 7.937]], "fractional_positions": {"Sr": "0.0049 0.0116 0.0015; 0.0109 0.0135 0.5004; 0.0024 0.4972 0.0061; 0.0028 0.4976 0.5061; 0.4930 0.0083 0.9988; 0.4917 0.0070 0.4988; 0.4865 0.4891 0.0004; 0.4884 0.4951 0.5015", "Ti": "0.2393 0.2508 0.2565; 0.2492 0.2607 0.7565; 0.2481 0.7624 0.7502; 0.7376 0.2519 0.2502", "Hf": "0.2508 0.7507 0.2495; 0.7493 0.2492 0.7495; 0.7506 0.7513 0.2505; 0.7487 0.7494 0.7505", "O": "0.2434 0.2398 0.9969; 0.0081 0.2408 0.2572; 0.2628 0.0078 0.2572; 0.2602 0.2566 0.4969; 0.0081 0.2543 0.7377; 0.2398 0.9956 0.7406; 0.2937 0.7562 0.9918; 0.0021 0.7582 0.2014; 0.2457 0.4919 0.2377; 0.2093 0.7387 0.5064; 0.0087 0.7357 0.7906; 0.2592 0.4919 0.7572; 0.7613 0.2907 0.0064; 0.5044 0.2602 0.2406; 0.7420 0.0081 0.2080; 0.7438 0.2063 0.4918; 0.4922 0.2372 0.7572; 0.7570 0.9994 0.7983; 0.7083 0.7028 0.0005; 0.5006 0.7430 0.2983; 0.7643 0.4913 0.2906; 0.7972 0.7917 0.5005; 0.4919 0.7580 0.7080; 0.7418 0.4979 0.7014"}}, "notes_on_the_results": {"doubts": ["In r²SCAN+rVV10 a vibration that carries a dipole is so soft that the static permittivity along c (the most polarisable axis in PBEsol) is uncertain by more than 20%.", "In r²SCAN+rVV10, PBEsol and the LDA a field of 1 MV/cm seems to switch the cell to another polarisation or form, which may even lie slightly lower, so the permittivity between the fields includes that jump, and may not be reversible.", "In r²SCAN+rVV10, PBEsol and the LDA the cell is polar, so its permittivity may be a frozen ferroelectric's, and far from that at room temperature.", "In the LDA a vibration is so flat that the space group, and the directions of any tilts or polarisation, aren't settled."]}, "run_times": ["a search with the learned potential PET-MAD, 3 runs (20 to 40 atoms): 61 to 158 s each on 16 vCPUs (AMD EPYC, Intel Xeon).", "PBEsol relaxation in VASP, 4 runs (40 atoms): 364 to 691 s each on 32 vCPUs (AMD EPYC, Intel Xeon).", "PBEsol forces on displaced atoms in VASP, 7 runs (40 atoms): 1,793 to 3,118 s each on 32 vCPUs (AMD EPYC, Intel Xeon).", "r²SCAN+rVV10 relaxation in VASP, 3 runs (40 atoms): 617 to 1,654 s each on 32 vCPUs (AMD EPYC, Intel Xeon).", "PBEsol permittivity and Born charges by perturbation theory in VASP, 2 runs (40 atoms): 1,926 to 2,145 s each on 32 vCPUs (AMD EPYC, Intel Xeon).", "r²SCAN+rVV10 forces on displaced atoms in VASP, 8 runs (40 atoms): 856 to 1,894 s each on 32 vCPUs (AMD EPYC, Intel Xeon).", "r²SCAN+rVV10 relaxation under constant forces in VASP, 5 runs (40 atoms): 1,365 to 1,859 s each on 32 vCPUs (AMD EPYC).", "r²SCAN+rVV10 levels on a fine mesh in VASP (40 atoms): 969 s on 32 vCPUs (AMD EPYC).", "PBEsol relaxation under constant forces in VASP, 2 runs (40 atoms): 261 to 1,153 s each on 32 vCPUs (Intel Xeon).", "PBEsol levels on a fine mesh in VASP, 2 runs (40 atoms): 539 to 874 s each on 32 vCPUs (AMD EPYC).", "LDA relaxation in VASP (40 atoms): 616 s on 32 vCPUs (AMD EPYC).", "LDA forces on displaced atoms in VASP, 4 runs (40 atoms): 355 to 887 s each on 32 vCPUs (AMD EPYC).", "LDA permittivity and Born charges by perturbation theory in VASP (40 atoms): 1,343 s on 32 vCPUs (AMD EPYC).", "LDA relaxation under constant forces in VASP, 3 runs (40 atoms): 630 to 1,229 s each on 32 vCPUs (AMD EPYC, Intel Xeon).", "LDA levels on a fine mesh in VASP (40 atoms): 783 s on 32 vCPUs (AMD EPYC).", "HSE06 single point in VASP, 3 runs (20 to 40 atoms): 371 to 1,763 s each on 32 vCPUs (AMD EPYC).", "dielectric-dependent hybrid single point in VASP (40 atoms): 968 s on 32 vCPUs (Intel Xeon).", "PBEsol relaxation in VASP, 4 runs (20 atoms): 121 to 316 s each on 16 vCPUs (AMD EPYC, Intel Xeon).", "PBEsol forces on displaced atoms in VASP, 4 runs (20 atoms): 451 to 1,289 s each on 16 vCPUs (AMD EPYC, Intel Xeon).", "r²SCAN+rVV10 relaxation in VASP, 3 runs (20 atoms): 293 to 1,237 s each on 16 vCPUs (AMD EPYC).", "PBEsol permittivity and Born charges by perturbation theory in VASP, 2 runs (20 atoms): 544 to 1,308 s each on 16 vCPUs (AMD EPYC).", "r²SCAN+rVV10 forces on displaced atoms in VASP, 5 runs (20 atoms): 593 to 840 s each on 16 vCPUs (AMD EPYC).", "LDA relaxation in VASP, 2 runs (20 atoms): 301 to 856 s each on 16 vCPUs (AMD EPYC).", "LDA forces on displaced atoms in VASP, 5 runs (20 atoms): 120 to 584 s each on 16 vCPUs (AMD EPYC).", "PBEsol levels on a fine mesh in VASP, 2 runs (20 atoms): 176 to 229 s each on 16 vCPUs (AMD EPYC)."]}